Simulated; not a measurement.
{"formula": "Ca2BeN2", "space_group": "I4/mmm", "property": "relaxed structure and formation energy", "method": {"name": "r²SCAN", "program": "dft", "known_error": "On compounds other than oxides and halides in our tests, it missed measured formation enthalpies by 0.06 eV per atom and volumes by 1.6% on average. Its competing phases and elements may have used any of our builds. Put on one zero, their energies agreed within 0.13 meV per atom in nine of ten, but about one magnetic run in fifty ended in another state."}, "notes": ["A learned potential took the relaxation's first steps, and DFT finished it. No distortion of lower symmetry was looked for, except any that an order of spins or orbitals brings, so the crystal may be unstable against one.", "The hull is built from a list of measured and predicted phases of these elements, in the same method. Most of those were relaxed by a learned potential and then loosely by DFT, which in a few left the potential's cell as it was.", "The formation energy is relative to fcc Ca, hcp Be and N₂ molecules.", "Our list of phases has no other structure of this formula, so none was compared.", "The gap in r²SCAN is typically 20 to 30% too narrow, by our tests."], "structure": {"cell": {"a": 3.544, "c": 11.504}, "sites": [["Ca", "4e", 0, 0, 0.3442], ["Be", "2a", 0, 0, 0], ["N", "4e", 0, 0, 0.1334]], "relaxed_in": "r²SCAN", "before_relaxation": {"source": "a calculated one, made by putting other elements into a structure from the Materials Project or the Crystallography Open Database and relaxing it with the learned potential PET-OMat", "space_group": "I4/mmm", "cell": {"a": 3.565, "c": 11.571}, "sites": [["Ca", "4e", 0, 0, 0.3442], ["Be", "2a", 0, 0, 0], ["N", "4e", 0, 0, 0.1337]]}}, "values": {"formation_energy_eV_per_atom": -1.145, "energy_above_hull_meV_per_atom": 0, "cohesive_energy_eV_per_atom": 4.65, "band_gap_eV": 1.47, "gap_is_direct": false, "least_direct_gap_eV": 1.52, "density_g_per_cm3": 2.69, "volume_Å3_per_atom": 14.45, "magnetic_order": "none", "dimensions_of_bonding": 3, "is_polar": false, "nearest_neighbours_Å": {"Be–N": 1.53, "Ca–N": 2.43}, "neighbours": {"Ca": "5 N (1 at 2.43 and 4 at 2.52 Å) [CaN₅ square pyramid]", "Be": "2 N at 1.53 Å (180° apart)", "N": "1 Be at 1.53 Å and 5 Ca (1 at 2.43 and 4 at 2.52 Å)"}, "shortest_distances_of_other_pairs_Å": {"Ca–Be": 3.08, "Ca–Ca": 3.31, "Be–Be": 3.54}, "lowest_mixture_of_other_formulas": [{"formula": "Ca3N2", "space_group": "Ia-3", "share_of_atoms": 0.5, "formation_energy_eV_per_atom": -0.953, "structure_is_from": "the Materials Project"}, {"formula": "CaBe2N2", "space_group": "I4/mcm", "share_of_atoms": 0.5, "formation_energy_eV_per_atom": -1.274, "structure_is_from": "the Materials Project"}], "energy_above_that_mixture_meV_per_atom": -31}, "notes_on_the_results": {"notes": ["Through its 5 N, Ca shares edges with 8 Ca, and corners with 4 Ca (Ca–N–Ca 168°). That count leaves out Be.", "The relaxed crystal is itself among the listed phases, one built by analogy with a form of Ca₂ZnN₂.", "No moments survive from a start with parallel spins.", "The band gap is indirect, from the zone-boundary point k = (0, 0, 1) to Γ. The least direct gap lies at Γ. Here k is in the reciprocal axes of the conventional cell."]}, "run_times": {"relaxation_and_ground_state": ["r²SCAN single point, 2 runs (5 atoms): 5 s (147 k-points, spin-polarised) and 18 s (512 k-points) on 4 vCPUs.", "r²SCAN relaxation (5 atoms, 147 k-points, 5 steps): 4 s on 4 vCPUs (Intel Xeon 6975P-C).", "r²SCAN single point with band energies, 2 runs (5 atoms, 147 k-points): 4 s (bands at 11 k-points) and 7 s (bands at 87 k-points) on 4 vCPUs (Intel Xeon 6975P-C).", "Together these used 2.5 vCPU-minutes."]}}